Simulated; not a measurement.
{"formula": "Na2SnGeO4", "space_group": "Pmn2_1", "property": "spin–orbit splittings at the band edges", "method": {"name": "r²SCAN with spin–orbit coupling", "program": "dft", "known_error": "In our tests on 11 semiconductors with no atom heavier than tellurium, r²SCAN's split-off energies were typically 5% under the measured ones (in Carrier and Wei, arXiv:cond-mat/0403409), while its gaps are usually too narrow, and its spin splittings have had only one test against measurement (Sakano et al., arXiv:1205.3005)."}, "notes": ["The bands, and so the gap, were made self-consistent with spin–orbit coupling, with no atom moved.", "Coordinates of k are in the reciprocal axes of the conventional cell.", "The remaining notes are on the crystal's structure and ground state.", "The gap in r²SCAN is typically 20 to 30% too narrow, by our tests."], "structure": {"cell": {"a": 7.708, "b": 5.934, "c": 5.104}, "sites": [["Na", "4b", 0.237, 0.1806, 0], ["Sn", "2a", 0, 0.7398, 0.0022], ["Ge", "2a", 0, 0.3566, 0.5314], ["O", "2a", 0, 0.4103, 0.878], ["O", "2a", 0, 0.6331, 0.3925], ["O", "4b", 0.193, 0.213, 0.4643]], "relaxed_in": "r²SCAN", "starting_structure": "a calculated one from the Alexandria database"}, "values": {"r²SCAN_gap_without_the_coupling_eV": 3.24, "r²SCAN_gap_with_the_coupling_eV": 3.22, "valence_top_at": "near k = (0.5, 0.5, 0.46)", "conduction_bottom_at": "near k = (0.38, 0.5, 0)", "valence_spin_splitting_meV": 0, "valence_spin_splitting_coefficient_α_eV_Å": "under 0.05", "conduction_spin_splitting_meV": 19}, "ground_state": {"method": "r²SCAN", "program": "dft", "energy_above_hull_meV_per_atom": 43, "magnetic_order": "none"}, "notes_on_the_results": {"notes": ["Without the coupling, neither edge is a threefold level that lies clear of the other bands, so no split-off energy is given.", "Spins at the valence edge: the band's two branches lie within 1 meV of each other. Near the zone-boundary point k = (0.5, 0.5, 0.5) they have no splitting that is linear in k, or one with a coefficient under 0.05 eV Å.", "Spins at the conduction edge: the band's two branches lie 19 meV apart. The edge lies 0.102 Å⁻¹ from the zone-boundary point k = (0.5, 0.5, 0), where time reversal makes them meet, and 102 meV lower than the band there. That is more than the splitting, so the edge has been moved by something else, and no linear coefficient describes it."]}, "run_times": {"this_property": ["r²SCAN+SOC single point with band energies (16 atoms, 54 k-points, with a search for the band edges over many further k-points): 58 s on 16 vCPUs (Intel Xeon)."]}}